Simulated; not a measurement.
{"formula": "NaAgSn2I6", "space_group": "R3", "property": "Mössbauer parameters", "of": {"nucleus": "119Sn"}, "method": {"name": "r²SCAN+rVV10", "program": "dft", "known_error": "In our tests its isomer shifts missed 27 measured ones by 0.12 mm/s on average, and its splittings were typically a quarter off, and too large for tin(II)."}, "notes": ["The parameters are for atoms at rest. Velocities are for the γ ray of 23.87 keV. The splitting has the sign of eQVzz, for the excited level's tabulated quadrupole moment Q of −132 mb (Stone, IAEA, INDC(NDS)-0833, 2021). A site's number counts its element's sites in the structure's order.", "The isomer shift is against CaSnO₃ or SnO₂, from the density at the nucleus by a straight line that is fitted to the measured shifts of 27 sites. How well it ranks similar crystals hasn't been tested.", "Spin–orbit coupling is left out, which can move the gradients at and beside Sn and I. In our tests it moved some heavy elements' by next to nothing, and Bi's in Bi₂Se₃ by over half.", "The remaining notes are on the crystal's structure and ground state.", "r²SCAN+rVV10 puts Cu's and Ag's filled d levels too high, so such a compound's gap is typically 1 to 2 eV too narrow, and can close.", "With spin–orbit coupling a gap in r²SCAN+rVV10 is usually too narrow, so it needn't be nearer the real one than the gap without."], "values": {"sites": {"Sn1": {"isomer_shift_mm_per_s": 4.0, "quadrupole_splitting_mm_per_s": -0.06, "Vzz_1e21_V_per_m2": 0.7, "asymmetry": 0, "Vzz_axis": "along c"}, "Sn2": {"isomer_shift_mm_per_s": 3.99, "quadrupole_splitting_mm_per_s": -0.06, "Vzz_1e21_V_per_m2": 0.72, "asymmetry": 0, "Vzz_axis": "along c"}}, "mean_isomer_shift_mm_per_s": 3.99}, "structure": {"cell": {"a": 7.742, "c": 21.709}, "sites": [["Na", "3a", 0, 0, 0], ["Ag", "3a", 0, 0, 0.5018], ["Sn", "3a", 0, 0, 0.1799], ["Sn", "3a", 0, 0, 0.6816], ["I", "9b", 0.0062, 0.6878, 0.5886], ["I", "9b", -0.0012, 0.3478, 0.7581]], "relaxed_in": "r²SCAN+rVV10", "starting_structure": "a calculated one from the Alexandria database"}, "ground_state": {"method": "r²SCAN+rVV10", "program": "dft", "energy_above_hull_meV_per_atom": 35, "magnetic_order": "none"}, "notes_on_the_results": {"notes": ["By Löwdin's projections, Sn1's valence shell holds 1.95 s and 1.68 p electrons, of which the p orbital along the axis of Vzz holds 0.56 electrons, and the two across it 0.56 each on average; Sn2's valence shell holds 1.95 s and 1.69 p electrons, of which the p orbital along the axis of Vzz holds 0.56 electrons, and the two across it 0.56 each on average. These counts move charge from anions to cations, so they compare only between sites with like neighbours, and to about 0.03 electron. In our tests an imbalance of under 0.2 electron followed the gradient poorly. In a few test crystals an s electron was worth about +3.6 mm/s of shift, and a p electron −0.4."]}, "run_times": {"this_property": ["r²SCAN+rVV10 single point with electric field gradients (10 atoms, 100 k-points): 85 s on 4 vCPUs (Intel Xeon).", "r²SCAN+rVV10 single point (10 atoms, 100 k-points): 68 s on 4 vCPUs (Intel Xeon).", "Together these used 10 vCPU-minutes."]}}